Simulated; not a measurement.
{"step": "CH3N* → CH3* + N*", "face": "Al₃Sc(111)", "about": "Part of a network of reactions for the thermal atomic layer deposition of Al3Sc on itself. The slab was cut from the crystal at rev-vdW-DF2's lattice (a = 4.094 Å), and is 7.3 Å thick, with its lowest 50% of atoms held and Al and Sc outermost. In rev-vdW-DF2 it had the lowest surface energy of 9 endings of 5 low-index faces that aren't polar, each in its smallest cell, at chemical potentials midway between those of the film's equilibria with its two neighbouring solids. In rev-vdW-DF2's tests of this slab with Cl, CO and an adatom, a finer k-mesh than the energies' moved an energy of adsorption by up to 0.03 eV (2.3%), a wider cell (where the site was the same) by 0.04 eV (2.8%), and more held layers by 0.11 eV (7.6%), where the percentages are of those energies' mean size.", "method": "Plane-wave PAW DFT in our DFT code. rev-vdW-DF2 made the structures and vibrations, from starts that learned potentials proposed, and r²SCAN+rVV10, optB88-vdW and RPBE are single points on those structures. optB88-vdW is close kin to rev-vdW-DF2, so their agreement shows little, and RPBE has no dispersion, so it binds large fragments too weakly. A star marks what is adsorbed. Each fragment is alone in its cell on a clean face, where a film that grows is crowded and rough. Energies are electronic, with no zero-point energy unless they say so. The slab is Al48Sc16, with its lowest 32 atoms held, in a cell of 1.16 nm² by 22.5 Å, with a dipole correction. Its k-mesh is 2×2 shifted for structures and 3×3 shifted for energies, which are extrapolated from a Gaussian smearing of 0.2 eV. Each energy had a search for lower electronic states. rev-vdW-DF2's also tested for a magnet, and the other methods have spin only where it found one. Wavenumbers are with the slab held still, so by the reduced mass the stretch of a bond to one of its atoms is too low, by up to about half where that atom is much the lighter. Reactants and products are each at their lowest found, and apart, from runs that aren't among those timed here. Atoms count as bonded within 1.22 times the sum of their covalent radii plus 0.1 Å, and hollows of different stacking aren't told apart.", "search": "The learned potential PET-MAD began 18 scans and 40 guesses with the bonds half made, and refined the lowest, which it also tried at 24 other places. Another learned potential climbed from 32 copies of the lowest tops. DFT tried 2 of the lowest paths, and a lower one may exist. Moves between sites and conformers are taken to be faster than the step. One calculator jumped between all these structures, which is the likely cause of any warning on its trajectory's energy.", "known_errors": ["Against 15 barriers of small molecules on Ru, Rh, Ir and NiAl, derived from measurements (three are those of functionals that match molecular beams, one of them RPBE), the mean absolute error was 0.41 eV (46% of the mean size) in rev-vdW-DF2, 0.50 (55%) in r²SCAN+rVV10, 0.35 (39%) in optB88-vdW and 0.16 (18%) in RPBE. On average rev-vdW-DF2 put the 7 from the gas 0.56 eV (77%) too low, the 5 splittings on the surface 0.29 eV (31%) too low and the 3 recombinations 0.28 eV (22%) too high. In rev-vdW-DF2, 29 differences between them of over 0.2 eV (0.87 on average) were 58% off, and 86% had the right sign. So rev-vdW-DF2 missed our pass mark (0.2 eV and 25%, with differences under 50% off and 85% right in sign). RPBE met it. Trends between faces are barely tested. No measured case had a halogen, a precursor or a large ligand, or was on Mo or a silicide.", "A random 162 steps were searched again on PET-MAD alone, about three times as hard and from another seed. In rev-vdW-DF2 its top was over 0.1 eV lower (about 14% of a typical barrier) in 24, and that much higher in 11. Only 10 of the lower ones were converged saddles that lead to the products, and those were at most 0.5 eV lower.", "As a test of the program alone, VASP made r²SCAN+rVV10 single points on the same structures for 1099 steps of smaller fragments without spin. Its barriers differed from our DFT code's by a mean 0.004 eV (0.6% of their mean size), and by at most 0.03."], "outcome": "The top is a saddle that was converged on DFT's forces, with a negative curvature along its mode. DFT relaxations from its two sides gave the structures before and after it. Those could stop at 0.05 eV/Å, so either may be a shelf and no true minimum.", "top_above_the_reactants_eV": {"rev-vdW-DF2": 1.92, "r²SCAN+rVV10": 2.11, "optB88-vdW": 1.83, "RPBE": 1.9, "range": "0.28 eV, 14% of their mean size (0.28 eV without RPBE)"}, "reaction_energy_eV": {"rev-vdW-DF2": 0.23, "r²SCAN+rVV10": 0.25, "optB88-vdW": 0.13, "RPBE": 0.28, "range": "0.15 eV, 67% of their mean size (0.12 eV without RPBE)", "signs": "agree"}, "rates": {"about": "By transition-state theory, at kT/h over the highest in free energy of the top and the two sides, with no tunnelling, diffusion or count of equivalent paths. Where two fragments meet, a constant is per site, and is to be multiplied by both coverages. The adsorbate's atoms vibrate harmonically on a rigid slab, with imaginary modes and those under 50 cm⁻¹ raised to that, which understates the entropy of what is loosely bound.", "°C": [200, 300, 400], "forward": {"rev-vdW-DF2_zero_point_change_to_the_top_eV": -0.13, "rev-vdW-DF2_prefactor_over_the_top_at_300_°C_per_s": "1.0e+14", "log10_rate_constant_per_s": {"rev-vdW-DF2": [-5.2, -1.7, 0.7], "r²SCAN+rVV10": [-7.2, -3.4, -0.7], "optB88-vdW": [-4.2, -0.9, 1.4], "RPBE": [-5.0, -1.6, 0.8], "range": [3.0, 2.5, 2.1], "range_without_RPBE": [3.0, 2.5, 2.1]}}, "backward": {"rev-vdW-DF2_zero_point_change_to_the_top_eV": -0.05, "rev-vdW-DF2_prefactor_over_the_top_at_300_°C_per_s": "6.2e+13", "log10_rate_constant_per_s": {"rev-vdW-DF2": [-3.7, -0.6, 1.6], "r²SCAN+rVV10": [-5.6, -2.1, 0.3], "optB88-vdW": [-3.8, -0.7, 1.5], "RPBE": [-3.1, -0.1, 2.0], "range": [2.5, 2.0, 1.7], "range_without_RPBE": [1.9, 1.5, 1.3]}}}, "in_rev-vdW-DF2": {"apart": {"CH3N*": "C to 1 Sc; H to 1 Sc; N to 2 Al and 1 Sc", "CH3*": "C to 1 Al and 1 Sc; H to 1 Sc", "N*": "N to 2 Al and 1 Sc"}, "along_the_path": {"before": {"eV_against_the_top_on_the_structures_mesh": -1.91, "parting_C1–N5_Å": 1.46, "bonded": "C to 1 Sc; H to 1 Sc; N to 2 Al and 1 Sc"}, "top": {"eV_against_the_top_on_the_structures_mesh": 0.0, "parting_C1–N5_Å": 2.34, "bonded": "C to 1 Sc; N to 2 Al and 1 Sc"}, "after": {"eV_against_the_top_on_the_structures_mesh": -1.64, "parting_C1–N5_Å": 3.62, "bonded": "C to 1 Al and 1 Sc; H to 1 Sc; N to 2 Al and 1 Sc"}}, "at_the_top": {"bonds_to_the_slab_Å": {"C1–Sc(s)": [2.53], "N5–Al(s)": [1.85, 1.85], "N5–Sc(s)": [1.98]}, "own_bonds_Å": {"C1–H2": 1.09, "C1–H3": 1.1, "C1–H4": 1.09}, "bader_charge_e": -2.08, "bader_charges_e": {"C1": -0.23, "H2": 0.02, "H3": 0.01, "H4": 0.02, "N5": -1.9}, "work_function_eV": {"clean": 4.43, "with_it": 4.44}, "d_band_centre_of_the_bonded_atoms_when_clean_eV": 1.95, "largest_move_of_a_slab_atom_Å": 0.21, "wavenumbers_cm-1": "368i 52i 79 209 246 499 516 529 642 932 1352 1375 2955 3089 3138", "structure_Å": "C1 0.00 0.00 2.51; H2 0.09 1.01 2.90; H3 0.94 -0.57 2.53; H4 -0.85 -0.55 2.92; N5 -1.38 0.79 0.79; Sc(s) 0.19 -0.12 -0.01; Al(s) -2.78 -0.21 0.12; Al(s) -1.22 2.50 0.12"}}, "run_times": ["a search for a fragment's poses with the learned potential PET-MAD (69 atoms): 235 s on 16 vCPUs (AMD EPYC).", "a search for a step's saddles with the learned potential PET-MAD (69 atoms): 1,403 s on 16 vCPUs (AMD EPYC).", "rev-vdW-DF2 search for a saddle and its ends in our DFT code, with the learned potential PET-MAD choosing the steps (69 atoms): 591 s on 16 vCPUs (AMD EPYC).", "rev-vdW-DF2 relaxation of a slab in our DFT code (64 atoms): 17 s on 16 vCPUs (AMD EPYC).", "rev-vdW-DF2 single point on a slab in our DFT code, with a search for lower electronic states, 3 runs (64 to 69 atoms): 12 to 197 s each on 16 vCPUs (AMD EPYC, Intel Xeon).", "r²SCAN+rVV10 single point on a slab in our DFT code, with a search for lower electronic states, 2 runs (64 to 69 atoms): 69 to 103 s each on 16 vCPUs (AMD EPYC).", "optB88-vdW single point on a slab in our DFT code, with a search for lower electronic states, 2 runs (64 to 69 atoms): 29 to 38 s each on 16 vCPUs (AMD EPYC).", "RPBE single point on a slab in our DFT code, with a search for lower electronic states, 2 runs (64 to 69 atoms): 25 to 28 s each on 16 vCPUs (AMD EPYC).", "searches for saddles and their ends with a learned potential, and not DFT (69 atoms): 25 s on one shared H100.", "rev-vdW-DF2 force constants of an adsorbate by finite differences in our DFT code (69 atoms): 290 s on 16 vCPUs (AMD EPYC)."]}